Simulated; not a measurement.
{"formula": "Sr2GaTaO6", "space_group": "Fm-3m", "property": "electric field gradients and quadrupole couplings", "method": {"name": "r²SCAN", "program": "dft", "known_error": "In our tests on 74 crystals, 83 quadrupole couplings of various elements lay typically 10% from the measured ones, and within 25% four times in five, though small ones can be far off."}, "notes": ["The gradients are for atoms at rest. Vzz is the tensor's principal value of largest size. A coupling is the size of eQVzz/h, for the isotope's tabulated quadrupole moment Q (Stone, IAEA, INDC(NDS)-0833, 2021).", "Spin–orbit coupling is left out, which can move the gradients at and beside Ta. In our tests it moved some heavy elements' by next to nothing, and Bi's in Bi₂Se₃ by over half.", "The remaining notes are on the crystal's structure and ground state.", "A measured crystal that otherwise matches it is reported with a distortion to a lower symmetry, which the calculated one lacks.", "In a wide-gap oxide of Ti, V, Nb, Ta, Mo or W, the gap in r²SCAN is typically 0 to 15% below the measured edge of absorption, by our tests.", "With spin–orbit coupling a gap in r²SCAN is usually too narrow, so it needn't be nearer the real one than the gap without."], "structure": {"cell": {"a": 7.892}, "sites": [["Sr", "8c", 0.25, 0.25, 0.25], ["Ga", "4a", 0, 0, 0], ["Ta", "4b", 0.5, 0.5, 0.5], ["O", "24e", 0.2498, 0, 0]], "relaxed_in": "r²SCAN", "starting_structure": "a calculated one from the Open Quantum Materials Database"}, "values": {"sites": {"Sr": {"Vzz_1e21_V_per_m2": 0.0}, "Ga": {"Vzz_1e21_V_per_m2": 0.0}, "Ta": {"Vzz_1e21_V_per_m2": 0.0}, "O": {"Vzz_1e21_V_per_m2": 3.39, "asymmetry": 0.0, "Vzz_axis": "along ⟨100⟩ (along its bonds to Ga and Ta)", "isotope": "17O", "quadrupole_coupling_size_MHz": 2.1, "highest_NQR_line_MHz": 0.629}}}, "ground_state": {"method": "r²SCAN", "program": "dft", "energy_above_hull_meV_per_atom": 0, "magnetic_order": "none"}, "notes_on_the_results": {"notes": ["Among the atoms of O, Vzz lies along 3 different directions.", "By Löwdin's projections, O's p orbital along the axis of Vzz holds 1.60 electrons, and the two across it 1.70 each on average. These counts move charge from anions to cations, so they compare only between sites with like neighbours, and to about 0.03 electron. In our tests an imbalance of under 0.2 electron followed the gradient poorly."]}, "run_times": {"this_property": ["r²SCAN single point with electric field gradients (10 atoms, 7×7×7 k-mesh): 5 s on 4 vCPUs (AMD EPYC).", "r²SCAN single point (10 atoms, 7×7×7 k-mesh): 4 s on 4 vCPUs (AMD EPYC).", "Together these used 36 vCPU-seconds."]}}